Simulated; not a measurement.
{"formula": "Rb2TlPaI8", "space_group": "P-1", "property": "Bader charges", "method": {"name": "r²SCAN+rVV10, with Bader's analysis of the density", "program": "our DFT code", "known_error": "In our tests on over 100 crystals, our DFT code's and VASP's mean charges of an element differed by 0.01 e in the median, and by about 0.3 e at most, in perchlorates, where our DFT code's match a calculation with all the electrons."}, "notes": ["Sites are numbered by element in the order of the structure's list, and are given only where an element's atoms differ by 0.05 e or more.", "A Bader charge is not an oxidation state: in a salt it's usually smaller, and in an alloy it also counts how the atoms share the space.", "Our own script averages the atoms' charges, and gives any maximum of the density on a bond between two like atoms of a non-metal or metalloid to those atoms.", "The values leave out spin–orbit coupling.", "The remaining notes are on the crystal's structure and ground state.", "Few compounds of Pa have been made, so a missing competing phase is likelier than usual.", "Where empty 5f levels set the gap, that in r²SCAN+rVV10 can be far narrower than a hybrid functional's, and we haven't tested it against measurement.", "With spin–orbit coupling a gap in r²SCAN+rVV10 is usually too narrow, so it needn't be nearer the real one than the gap without."], "caution": "The crystal's structure or ground state is in some doubt; see the notes after the results.", "values": {"mean_charges_e": {"Rb": 0.83, "Tl": 0.62, "Pa": 2.14, "I": -0.55}, "charges_of_unlike_sites_e": {"I1": -0.48, "I2": -0.72, "I3": -0.52, "I4": -0.48}, "mean_basin_volumes_Å3": {"Rb": 29.6, "Tl": 35.8, "Pa": 20.9, "I": 52.5}}, "structure": {"cell": {"a": 7.138, "b": 8.364, "c": 10.164, "alpha": 95.32, "beta": 112.12, "gamma": 100.26}, "sites": [["Rb", "2i", 0.1746, 0.5549, 0.8113], ["Tl", "1a", 0, 0, 0], ["Pa", "1b", 0, 0, 0.5], ["I", "2i", 0.2199, 0.8466, 0.3483], ["I", "2i", 0.2837, 0.3855, 0.1271], ["I", "2i", 0.3216, 0.9972, 0.789], ["I", "2i", 0.2323, 0.3274, 0.5028]], "relaxed_in": "r²SCAN+rVV10", "starting_structure": "a calculated one from the Alexandria database"}, "ground_state": {"method": "r²SCAN+rVV10", "program": "our DFT code", "energy_above_hull_meV_per_atom": 27, "magnetic_order": "none"}, "notes_on_the_results": {"notes": ["The remaining notes are on the crystal's structure and ground state.", "The crystal's relaxation moved far from the starting structure."]}, "run_times": {"this_property": ["Our DFT code, r²SCAN+rVV10 single point with Bader charges (12 atoms, 90 k-points): 62 s on 16 vCPUs (Intel Xeon)."]}}